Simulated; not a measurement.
{"formula": "Na3PS4", "space_group": "P-42_1c", "property": "relaxed structure and ground state", "method": {"name": "r²SCAN+rVV10", "program": "dft", "in_general": "The crystal is relaxed with density functional theory in a plane-wave PAW code, using r²SCAN+rVV10, with spin. That is r²SCAN, a meta-GGA functional, with the nonlocal rVV10 term for dispersion forces. DFT starts from a learned potential's guess (PET-MAD or PET-OMat) where that lies near the starting structure, and from the starting structure too where the guess goes far. A few collinear magnetic orders are tried wherever a moment survives, and the relaxation keeps the starting symmetry unless such an order lowers it. All this is at 0 K, for perfectly ordered crystals, without zero-point energy, spin–orbit coupling or a Hubbard U."}, "structure": {"cell": {"a": 6.87, "c": 7.051}, "sites": [["Na", "2a", 0, 0, 0], ["Na", "4d", 0, 0.5, 0.0795], ["P", "2b", 0, 0, 0.5], ["S", "8e", 0.1527, 0.1926, 0.3334]], "relaxed_in": "r²SCAN+rVV10", "starting_structure": "a measured one from the Crystallography Open Database", "before_relaxation": {"space_group": "P-42_1c", "cell": {"a": 6.959, "c": 7.083}, "sites": [["Na", "2a", 0, 0, 0], ["Na", "4d", 0, 0.5, 0.0719], ["P", "2b", 0, 0, 0.5], ["S", "8e", 0.1545, 0.1859, 0.3339]]}}, "values": {"volume_Å3_per_atom": 20.8, "density_g_per_cm3": 2.28, "formation_energy_eV_per_atom": -1.061, "cohesive_energy_eV_per_atom": 3.47, "band_gap_eV": 2.6, "least_direct_gap_eV": 2.6, "magnetic_order": "none"}, "measured": ["Measured at 300 K: a = 6.959 Å and c = 7.083 Å (Nishimura et al., Journal of Materials Chemistry A, 2017; COD 7229732). The relaxed volume is 3.0% smaller. In the measured cell, the relaxed fractional coordinates put every atom within 0.06 Å of its measured place."], "notes_on_the_results": {"notes": ["Relaxed Na₃PS₄: space group P-42_1c, 16 atoms in the primitive cell, 20.80 Å³ per atom, 2.28 g/cm³", "Neighbours: Na1 has 8 S (4 at 2.89 and 4 at 3.40 Å) [NaS₈ triangular dodecahedron]. Na2 has 6 S (2 at 2.80, 2 at 2.93 and 2 at 2.96 Å). P has 4 S at 2.06 Å. S has 1 P at 2.06 Å and 5 Na (4 at 2.80 to 2.96 and 1 at 3.40 Å). The shortest Na–Na distance is 3.48 Å and Na–P 3.48 Å.", "Formation energy: −1.061 eV per atom, from bcc Na (space group Im-3m), black P (space group Cmce; measured enthalpies usually start from red P or else from white P, which lies higher) and orthorhombic S₈ (space group Fddd).", "Magnetism: no moments survive from a start with parallel spins.", "Band gap (r²SCAN+rVV10): 2.60 eV, direct, at Γ."]}, "run_times": {"this_calculation": ["r²SCAN+rVV10 single point, 2 runs (16 atoms): 11 s (36 k-points, spin-polarised) and 23 s (108 k-points) on 4 vCPUs.", "r²SCAN+rVV10 relaxation (16 atoms, 36 k-points, 5 steps): 5 s on 16 vCPUs (Intel Xeon).", "r²SCAN+rVV10 single point with band energies (16 atoms, 36 k-points, bands at 42 k-points): 11 s on 16 vCPUs (Intel Xeon).", "r²SCAN+rVV10 single point with band energies (16 atoms, 36 k-points, bands at 3 k-points): 14 s on 4 vCPUs (Intel Xeon).", "Together these used 7.5 vCPU-minutes."]}}